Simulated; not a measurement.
{"formula": "MgCoPdO4", "space_group": "Imma", "property": "lattice thermal conductivity", "of": {"temperature_K": 600}, "method": {"name": "the phonons' Boltzmann equation with three-phonon, four-phonon and isotope scattering but none by spins, and wave-like tunnelling between branches, on forces from r²SCAN+U", "program": "The DFT code, phono3py 4.13 and FourPhonon 1.3, with our own scripts for the force constants", "known_error": "In our test of r²SCAN near 300 K on 44 crystals that are bonded in three dimensions, it lay typically 13% above single crystals' measured values and 50% above polycrystals', and one in ten was off by a factor of 2. None of those was a metal or a magnet, or held hydrogen."}, "notes": ["The conductivity is a mean over directions, for the perfect lattice as it is at 0 K, whether or not that survives to this temperature.", "The force constants were fitted to the forces in 50 randomly displaced supercells, without the long-range forces of Born charges, for which the crystal's gap in r²SCAN+U is too narrow.", "The forces are those of the antiferromagnetic state that was calculated, at 0 K. Heat that the spins carry is left out, and so is their scattering of phonons. That scattering would lower the lattice's part, above all where the spins are disordered. In our test at 300 K, MnF₂, MnO and MnTe, and NiO and Fe₂O₃ with a U, came out at 0.7 to 1.4 times their measured conductivities, but Cr₂O₃ at 3.4 times.", "The strongest bonds set the cubic forces' share, which says little of a loosely held atom.", "The carriers' medians are weighted by the heat that each mode carries, and that of the free path needn't be the product of the other two. These medians follow whichever modes still carry the heat, so more scattering can raise them.", "Branches are counted from the lowest at each wavevector.", "The phonons' mesh has 630 wavevectors, and a listed mode's share of the heat is that of all its equivalent wavevectors together. The modes nearest Γ also stand for the longer waves that the mesh misses, so their shares, and those of the lowest frequencies, depend on the mesh.", "Tunnelling between branches is in the conductivity, and is left out of the shares of the heat and of the medians.", "The crystal is taken as perfectly ordered, and any mixing of its elements on one kind of site, as in a solid solution, would usually lower the conductivity, and greatly if their masses differ widely.", "An element's sites are numbered in the order in which the structure lists them.", "The heat capacity and the diffusivity too are the vibrations' alone.", "Wavevectors q are in the reciprocal axes of the conventional cell.", "The remaining notes are on the crystal's structure and ground state.", "In our tests on oxides, the gap in r²SCAN with a U missed measured ones by 0.5 eV on average, and was about as often too wide as too narrow.", "r²SCAN+U can choose the wrong magnetic order, or give one to a crystal that really has none."], "caution": "Some of these results are doubtful; see the notes after them.", "structure": {"cell": {"a": 5.886, "b": 6.019, "c": 8.754}, "sites": [["Mg", "4e", 0, 0.25, 0.6429], ["Co", "4c", 0.25, 0.25, 0.25], ["Pd", "4a", 0, 0, 0], ["O", "8h", 0, 0.0167, 0.229], ["O", "8i", 0.2288, 0.25, -0.0001]], "relaxed_in": "r²SCAN+U (U = 2.3 eV on Co)", "starting_structure": "a calculated one from the Alexandria database"}, "values": {"conductivity_W_per_m_K": 11, "conductivity_by_axis_W_per_m_K": {"a": 10, "b": 13, "c": 8.8}, "isotopically_pure_conductivity_W_per_m_K": 11, "conductivity_in_100_nm_grains_W_per_m_K": 6.6, "conductivity_by_axis_within_one_100_nm_grain_W_per_m_K": {"a": 6.2, "b": 8.3, "c": 5.2}, "frequency_below_which_heat_is_carried_in_100_nm_grains_cm-1": {"50%": 92, "90%": 238}, "percent_of_heat_by_the_lowest_three_branches_in_100_nm_grains": 76, "lattice_thermal_diffusivity_mm2_per_s": 3.1, "isochoric_heat_capacity_MJ_per_m3_K": 3.46, "heat_carriers": {"median_free_path_nm": 56, "median_speed_km_per_s": 3.4, "median_lifetime_ps": 14, "percent_of_heat_capacity_that_carries_half_the_heat": 0.7}, "frequency_below_which_heat_is_carried_cm-1": {"50%": 71, "90%": 172}, "percent_of_heat_by_frequency_cm-1": {"0 to 50": 28, "50 to 100": 44, "100 to 150": 15, "150 to 200": 4, "200 to 250": 2, "250 to 300": 2, "over 300": 4}, "percent_of_heat_by_branch": {"1": 24, "2": 36, "3": 25, "4": 2, "5": 2, "6": 2, "7 to 42": 9}, "modes_that_carry_the_most_heat": [{"branch": 3, "at": "q = (0, 1/7, 0)", "equivalent_wavevectors": 2, "frequency_cm-1": 57, "speed_km_per_s": 7.1, "lifetime_ps": 42, "percent_of_heat": 3.6}, {"branch": 2, "at": "q = (1/9, 1/7, 1/5)", "equivalent_wavevectors": 8, "frequency_cm-1": 48, "speed_km_per_s": 3.8, "lifetime_ps": 38, "percent_of_heat": 2.5}, {"branch": 3, "at": "q = (1/9, 1/7, 0)", "equivalent_wavevectors": 4, "frequency_cm-1": 64, "speed_km_per_s": 6.4, "lifetime_ps": 23, "percent_of_heat": 2.5}, {"branch": 3, "at": "q = (1/9, 0, 0)", "equivalent_wavevectors": 2, "frequency_cm-1": 41, "speed_km_per_s": 6.4, "lifetime_ps": 50, "percent_of_heat": 2.5}, {"branch": 3, "at": "q = (0, 1/7, 1/5)", "equivalent_wavevectors": 4, "frequency_cm-1": 75, "speed_km_per_s": 6.7, "lifetime_ps": 19, "percent_of_heat": 2.3}, {"branch": 2, "at": "q = (1/9, 1/7, 0)", "equivalent_wavevectors": 4, "frequency_cm-1": 38, "speed_km_per_s": 4.1, "lifetime_ps": 50, "percent_of_heat": 2.2}, {"branch": 3, "at": "q = (1/9, 1/7, 1/5)", "equivalent_wavevectors": 8, "frequency_cm-1": 82, "speed_km_per_s": 6.1, "lifetime_ps": 12, "percent_of_heat": 2.2}, {"branch": 3, "at": "q = (1/9, 0, 1/5)", "equivalent_wavevectors": 4, "frequency_cm-1": 64, "speed_km_per_s": 6.3, "lifetime_ps": 19, "percent_of_heat": 1.9}], "heat_capacity_weighted_anharmonic_linewidth_percent_of_frequency": 2.2, "cubic_forces_at_classical_thermal_displacements_percent_of_harmonic": 22, "four_phonon_percent_of_heat_carrying_phonons_scattering": 7, "tunnelling_percent_of_conductivity": 5}, "ground_state": {"method": "r²SCAN+U", "program": "dft", "energy_above_hull_meV_per_atom": 70, "magnetic_order": "antiferromagnetic"}, "notes_on_the_results": {"notes": ["Those differ slightly, which adds to the error of any difference between the runs, and can by itself fail a check.", "The conductivity would be 7% higher without four-phonon scattering, and unchanged in the relaxation-time approximation.", "Our own correction for the longest sound waves, which phono3py's mesh samples poorly, gives 14% of the conductivity.", "The grains' walls are taken to scatter every phonon. The conductivity in grains includes 0.49 W/(m K) of tunnelling, which was calculated again with the walls' scattering added to the modes' widths. The values by axis within one grain include tunnelling.", "Tunnelling isn't calculated again for the mean values without four-phonon scattering and with one isotope of each element, but is held at 0.49 W/(m K).", "By the fitted force constants, the lowest optical mode at Γ is 134 cm⁻¹, with 80% of its kinetic energy on Co and 14% on Pd; and the lowest mode of the waves that double the cell, at q = (1/2, 0, 1/2), is 80 cm⁻¹, moving the atoms mostly along b, with 49% of its kinetic energy on Pd, 24% on O (14% on O2 and 11% on O1) and 21% on Co. A mode can be low because its atoms are heavy, so these shares needn't show which atom is held most loosely.", "A separate calculation of its harmonic spectrum, by frozen waves, found no imaginary mode at its own wavevectors."]}, "run_times": {"this_property": ["Drawing of randomly displaced supercells: 2 s on 4 vCPUs (AMD EPYC).", "r²SCAN+U single point, 52 runs (spin-polarised): from 3.2 min (84 atoms, 18 k-points) to 30 min (140 atoms, 18 k-points) on 16 vCPUs (AMD EPYC), summing to 9.8 h.", "r²SCAN+U single point (140 atoms, 48 k-points, spin-polarised): 22 min on 32 vCPUs (AMD EPYC).", "r²SCAN+U single point, with its SCF unconverged (140 atoms, 12 k-points, spin-polarised): 2.2 h on 16 vCPUs (AMD EPYC).", "r²SCAN+U single point (140 atoms, 12 k-points, spin-polarised): 2.8 h on 32 vCPUs (Intel Xeon).", "phono3py and FourPhonon, phonon Boltzmann transport with three-phonon scattering and randomly sampled four-phonon processes, after a fit of force constants to given forces (14 atoms, 630 three-phonon q-points): 5.2 min on 16 vCPUs (AMD EPYC).", "Together these used 295 vCPU-hours."]}}